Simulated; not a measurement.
{"formula": "Pd2CuZn8", "space_group": "P-1", "property": "relaxed structure and formation energy", "method": {"name": "r²SCAN", "program": "dft", "known_error": "On alloys and other crystals with few anions or none in our tests, it missed measured formation enthalpies by 0.05 eV per atom and volumes by 1.5% on average. Its competing phases and elements may have used any of our builds. Put on one zero, their energies agreed within 0.13 meV per atom in nine of ten, but about one magnetic run in fifty ended in another state."}, "notes": ["DFT took every step of the relaxation. No distortion of lower symmetry was looked for, except any that an order of spins or orbitals brings, so the crystal may be unstable against one.", "The hull is built from a list of measured and predicted phases of these elements, in the same method. Most of those were relaxed by a learned potential and then loosely by DFT, which in a few left the potential's cell as it was.", "In our tests the cohesive energies of 22 transition metals missed by 0.4 eV per atom on average, and a compound carries its elements' errors in proportion.", "The states at the Fermi level are averaged over about 0.1 eV.", "A label such as Zn1 counts that element's sites, in the structure's order.", "The formation energy is relative to fcc Pd (ferromagnetic in r²SCAN, unlike the real metal; the moments lower that metal by about 10 meV per Pd atom), fcc Cu and hcp Zn.", "Our list of phases has no other structure of this formula, so none was compared."], "caution": "Some of these results are doubtful; see the notes after them.", "structure": {"cell": {"a": 4.633, "b": 4.674, "c": 7.068, "alpha": 96.79, "beta": 90.15, "gamma": 98.62}, "sites": [["Pd", "2i", 0.3698, 0.1822, 0.7228], ["Cu", "1a", 0, 0, 0], ["Zn", "2i", 0.0852, 0.5437, 0.1775], ["Zn", "2i", 0.1748, 0.0871, 0.3576], ["Zn", "2i", 0.2736, 0.6381, 0.5464], ["Zn", "2i", 0.4583, 0.7324, 0.9119]], "relaxed_in": "r²SCAN", "before_relaxation": {"source": "a calculated one from the Alexandria database", "space_group": "P-1", "cell": {"a": 4.657, "b": 4.831, "c": 7.116, "alpha": 96.76, "beta": 91.96, "gamma": 97.13}, "sites": [["Pd", "2i", 0.368, 0.1855, 0.7218], ["Cu", "1a", 0, 0, 0], ["Zn", "2i", 0.0883, 0.5468, 0.1775], ["Zn", "2i", 0.1733, 0.0851, 0.3558], ["Zn", "2i", 0.275, 0.6407, 0.5465], ["Zn", "2i", 0.4573, 0.7348, 0.9111]]}}, "values": {"formation_energy_eV_per_atom": -0.267, "energy_above_hull_meV_per_atom": 39, "cohesive_energy_eV_per_atom": 2.44, "band_gap_eV": 0.0, "states_at_fermi_level_per_eV_per_atom": 0.26, "unenhanced_sommerfeld_coefficient_mJ_per_K2_per_mol_of_atoms": 0.61, "density_g_per_cm3": 8.84, "volume_Å3_per_atom": 13.66, "magnetic_order": "none", "dimensions_of_bonding": 3, "is_polar": false, "nearest_neighbours_Å": {"Zn–Zn": 2.59, "Cu–Zn": 2.62, "Pd–Zn": 2.64}, "neighbours": {"Pd": "11 Zn at 2.64 to 2.73 Å and 1 Cu at 2.73 Å [cuboctahedron]", "Cu": "10 Zn at 2.62 to 2.68 Å and 2 Pd at 2.73 Å [cuboctahedron]", "Zn1": "8 Zn at 2.59 to 2.71 Å, 2 Cu at 2.67 and 2.68 Å and 2 Pd at 2.68 and 2.71 Å [cuboctahedron]", "Zn2": "1 Cu at 2.62 Å, 3 Pd (1 at 2.64, 1 at 2.67 and 1 at 2.70 Å) and 8 Zn at 2.65 to 2.73 Å [cuboctahedron]", "Zn3": "9 Zn at 2.65 to 2.73 Å and 3 Pd (1 at 2.65, 1 at 2.67 and 1 at 2.68 Å) [cuboctahedron]", "Zn4": "7 Zn at 2.63 to 2.70 Å, 2 Cu at 2.66 and 2.67 Å and 3 Pd (1 at 2.67, 1 at 2.70 and 1 at 2.73 Å) [cuboctahedron]"}, "shortest_distances_of_other_pairs_Å": {"Pd–Pd": 3.69}, "lowest_mixture_of_other_formulas": [{"formula": "PdZn3", "space_group": "I4/mmm", "share_of_atoms": 0.669, "formation_energy_eV_per_atom": -0.376, "structure_is_from": "the Materials Project"}, {"formula": "Cu5Zn8", "space_group": "I-43m", "share_of_atoms": 0.236, "formation_energy_eV_per_atom": -0.126, "structure_is_from": "the Materials Project"}, {"formula": "Pd2Zn11", "space_group": "I-43m", "share_of_atoms": 0.095, "formation_energy_eV_per_atom": -0.261, "structure_is_by_analogy": true}], "energy_above_that_mixture_meV_per_atom": 39}, "notes_on_the_results": {"notes": ["Started from a learned potential's guess instead, DFT relaxes the crystal into another form, which isn't clearly lower.", "No lower state came from starting with parallel or opposed spins."]}, "run_times": {"relaxation_and_ground_state": ["The learned potential PET-MAD, first guess at the structure, which DFT may not use (11 atoms): 18 s on 4 vCPUs (AMD EPYC).", "r²SCAN single point, 3 runs (11 atoms): from 17 s (216 k-points, light settings) to 24 s (72 k-points, spin-polarised) on 4 vCPUs (AMD EPYC), summing to 63 s.", "r²SCAN single point, 15 runs: from 9 s (11 atoms, 240 k-points, light settings) to 33 s (22 atoms, 120 k-points, spin-polarised, light settings) on 16 vCPUs (AMD EPYC), summing to 4.3 min.", "r²SCAN relaxation, 6 runs (11 atoms): from 18 s (100 k-points, 10 steps) to 58 s (594 k-points, 7 steps) on 16 vCPUs (AMD EPYC), summing to 3.0 min.", "r²SCAN single point with band energies (11 atoms, 324 k-points, bands at 742 k-points): 27 s on 16 vCPUs (AMD EPYC).", "Together these used 2.2 vCPU-hours."]}}